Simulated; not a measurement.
{"formula": "RbBa2US5", "space_group": "Immm", "property": "refractive index and optical absorption", "method": {"name": "r²SCAN+rVV10 by independent particles, moved to HSE06's gap, without excitons, local fields, phonons or spin–orbit coupling", "program": "dft", "known_error": "We have no test on magnets, and in our tests on 54 other crystals with direct gaps over 1.2 eV, it missed the refractive index measured below the gap by 3% on average."}, "notes": ["In a magnet one shift for all transitions is crude, and those within an ion's own shell, which colour many such crystals, are missing. With uranium, spin–orbit coupling could lower the edge by anything from almost nothing to about 1.2 eV, and no value from this spectrum is corrected for that. If p, d or f levels of uranium form a band edge, spin–orbit coupling mixes them, which can brighten a weak or forbidden transition, though not one that parity forbids, and can shrink the spread between polarisations. r²SCAN+rVV10 misplaces the f levels of uranium, so the transitions from or to them are unreliable.", "Spin–orbit coupling, which is left out, splits a partly filled f shell, and may change the gap and this spectrum markedly.", "The onsets share the error of HSE06's gap. We have no test on such magnets, and in our tests on four magnetic dioxides of actinides HSE06 missed the measured gap by 0.3 eV on average.", "The remaining notes are on the crystal's structure and ground state.", "A partly filled 5f shell has several states in r²SCAN, and a calculation can end in one that is up to 0.1 eV per atom above the lowest, with another gap and another ranking of the magnetic orders.", "The ground state's moments on uranium are the spins alone, without the orbital moments that spin–orbit coupling brings. The real moments on uranium, and their order, may be quite different, or they may vanish.", "r²SCAN puts the filled 5f levels of uranium too high and the empty ones too low, so the real gap may be much wider than r²SCAN's.", "With spin–orbit coupling a gap in r²SCAN+rVV10 is usually too narrow, so it needn't be nearer the real one than the gap without.", "r²SCAN+rVV10 can choose the wrong magnetic order, or give one to a crystal that really has none."], "caution": "The crystal's structure or ground state is in some doubt; see the notes after the results.", "structure": {"cell": {"a": 5.132, "b": 7.579, "c": 14.768}, "sites": [["Rb", "2a", 0, 0, 0], ["Ba", "4j", 0.5, 0, 0.2878], ["U", "2c", 0.5, 0.5, 0], ["S", "2d", 0.5, 0, 0.5], ["S", "8l", 0, 0.2325, 0.3696]], "relaxed_in": "r²SCAN+rVV10", "starting_structure": "a calculated one from the Alexandria database"}, "values": {"refractive_index_at_long_wavelengths": 2.21, "electronic_permittivity": 4.9, "refractive_index_at_589_nm": 2.4, "refractive_index_at_589_nm_by_polarisation": {"along a": 2.39, "along b": 2.34, "along c": 2.45}, "birefringence_at_long_wavelengths": 0.108, "birefringence_at_589_nm": 0.115, "abbe_number": null, "onset_of_direct_absorption_at_1_per_μm_eV": 2.45, "onset_above_band_gap_eV": 0.29, "onset_of_direct_absorption_at_10_per_μm_eV": 2.96, "direct_absorption_at_589_nm_per_μm": 0, "efficiency_of_an_ideal_solar_cell_0.5_μm_thick_by_direct_absorption_percent": 11.3}, "ground_state": {"method": "r²SCAN+rVV10", "program": "dft", "energy_above_hull_meV_per_atom": 9, "magnetic_order": "antiferromagnetic", "kind_of_order_is_decided_in_this_method": false}, "notes_on_the_results": {"notes": ["Every transition is moved up by 0.93 eV, which makes the least direct gap 2.21 eV, as in HSE06. The band gap in HSE06 is 2.16 eV, and without phonons nothing is absorbed between the two.", "The transition across r²SCAN+rVV10's least direct gap is forbidden or nearly so: its Kane energy 2|p|²/m is under 0.01 eV. The first transition at that point whose mean Kane energy is 1 eV or more lies 2.93 eV higher.", "Some polarisation reaches 1 per μm at 2.42 eV, and at 2.63 eV all of them do, a spread of 0.21 eV. By axis, it is first reached at 2.62 eV along a, 2.42 eV along b and 2.62 eV along c.", "Up to 9 eV, the mean ε₂, smoothed by 0.1 eV, has peaks of 3.5 at 3.2 eV, 6.0 at 5.9 eV and 5.2 at 8.2 eV.", "The mean index rises by 0.2156 from 656 to 486 nm, for an Abbe number of 6.5, which doesn't count, since the crystal absorbs at or near those wavelengths.", "Sunlight (AM1.5G) offers 11.3 mA/cm² above the band gap of 2.16 eV, of which a film 500 nm thick on a mirror, with no reflection at its front, absorbs 6.7 by direct transitions. With only the radiative loss of a perfect absorber with that gap, a film's efficiency would be 11.3%.", "The remaining notes are on the crystal's structure and ground state.", "The magnetic order is undecided, since the states that were compared may fill their orbitals differently.", "An earlier run with moments ended about 35 meV per atom below the ground state that is given, in a state of the electrons that the final runs didn't find again. So the crystal's energy is probably too high by about that, and the differences between its magnetic orders are in doubt."]}, "run_times": {"this_property": ["HSE06 single point with band energies, 2 runs (18 atoms, 18 k-points, bands at 6 k-points, spin-polarised): 4.8 to 6.7 min each on 32 vCPUs (Intel Xeon).", "PBEsol+U single point, 2 runs (18 atoms, 5 k-points, spin-polarised): 24 to 25 s each on 4 vCPUs (Intel Xeon).", "PBEsol+U search for the lowest filling of the orbitals (18 atoms, 5 k-points, spin-polarised, light settings): 24 s on 4 vCPUs (Intel Xeon).", "r²SCAN+rVV10 single point with independent-particle optics, 2 runs (18 atoms, 84 k-points, spin-polarised): 95 s (1 k-point for the optics, 74 empty bands) and 26 min (144 empty bands, k·p interpolation between the k-points) on 16 vCPUs (Intel Xeon).", "Together these used 14 vCPU-hours."]}}